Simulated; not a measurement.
{"formula": "CaY5Ag6", "space_group": "Cmmm", "property": "Bader charges", "method": {"name": "r²SCAN, with Bader's analysis of the density", "program": "our DFT code", "known_error": "In our tests on over 100 crystals, our DFT code's and VASP's mean charges of an element differed by 0.01 e in the median, and by about 0.3 e at most, in perchlorates, where our DFT code's match a calculation with all the electrons."}, "notes": ["A Bader charge is not an oxidation state: in a salt it's usually smaller, and in an alloy it also counts how the atoms share the space.", "Our own script averages the atoms' charges, and gives any maximum of the density on a bond between two like atoms of a non-metal or metalloid to those atoms.", "Electrons between the atoms, as in an electride, count as an atom's unless the density has a maximum there."], "structure": {"cell": {"a": 5.127, "b": 15.38, "c": 7.286}, "sites": [["Ca", "2a", 0, 0, 0], ["Y", "2d", 0, 0, 0.5], ["Y", "4i", 0, 0.3341, 0], ["Y", "4j", 0, 0.3338, 0.5], ["Ag", "4l", 0, 0.5, 0.2598], ["Ag", "8n", 0, 0.1702, 0.2531]], "relaxed_in": "r²SCAN", "starting_structure": "a calculated one from the Alexandria database"}, "values": {"mean_charges_e": {"Ca": 1.33, "Y": 1.59, "Ag": -1.55}, "mean_basin_volumes_Å3": {"Ca": 14.6, "Y": 17.3, "Ag": 31.0}}, "ground_state": {"method": "r²SCAN", "program": "our DFT code", "energy_above_hull_meV_per_atom": 5, "magnetic_order": "none"}, "run_times": {"this_property": ["Our DFT code, r²SCAN single point with Bader charges (12 atoms, 320 k-points): 14 s on 16 vCPUs (AMD EPYC)."]}}